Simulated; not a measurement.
{"material": "amorphous SiO₂/largely crystalline HfO₂ with an oxide layer of 50% Mo and 50% Zr", "family": "dipole layers between amorphous silica and largely crystalline hafnia", "design": {"dopant": "Zr", "codopant": "Mo", "share": 50}, "added_cations_1e14_per_cm2": {"Mo": 3.63, "Zr": 3.63}, "method": "Learned potentials made this structure. NEP89 quenched the two films, and PET-MAD relaxed them, and then, with every mass set to 25 u, melted the middle of the stack at 5000 K, held it at 3200 K for 4.5 ps, cooled it to 1400 K in 9 ps and then to 100 K, and relaxed it. r²SCAN at 500 eV (PAW, Γ point, dipole correction) then relaxed it for up to 12 steps, towards 0.12 eV/Å. Atoms tagged 0 stayed where the potentials put them, and those tagged 2 moved as one body. The undoped stacks' and crystalline oxides' values were calculated beforehand in the DFT code, with the same PAW files. A threshold shift is the vacuum step of a blank, which is the same stack with a layer of HfO₂, less this stack's.", "check_against_measurements": "This method missed its check: for six elements, differences between mean shifts were 0.32 V off, where 0.25 was allowed and predicting no change gives 0.44. That supports a large change's direction, and not its size. The other quantities are unchecked. No measured shift was compared for Mo. No measured shift was compared for Zr.", "limits": "There is no silicon channel, gate metal or fixed charge, and the layer was put at the interface by hand. The potentials have no explicit long-range electrostatics. PET-MAD's energies favour large dipoles more than r²SCAN's do, so it probably exaggerates differences between layers. The slab's free faces can set its gap. The melt's height is fixed by an assumed volume for each oxide, which the added thickness mostly repeats.", "note": "This is one small glass. Its step scatters from glass to glass by 0.6 to 1.2 V, depending on the layer, so only the mean of many is a prediction. A state's shares are as the DFT code divides it among the atoms, and another division would give other shares.", "zero_of_the_shifts": "The blank only adds HfO₂ to HfO₂, which should shift nothing, yet its vacuum step lies 0.26 ± 0.05 V from that of the stack with no layer, for an unknown cause. So the zero of these shifts is unsure by about that much, and those from the blank were mostly more negative than the measured ones. This layer's mean shift is negative from the blank and positive from the stack with no layer, so the calculation doesn't show which way it moves a threshold.", "threshold_shift_of_all_cells_V": {"mean": -0.153, "standard_error": 0.071, "cells": 123, "mean_from_the_stack_with_no_layer": 0.115}, "r2SCAN": {"vacuum_step_hafnia_less_silica_eV": -2.097, "slab_gap_eV": 2.369, "highest_filled_state_shares": {"O": 0.94, "Si": 0.0, "Hf": 0.03, "Zr": 0.02, "Mo": 0.0}, "lowest_empty_state_shares": {"O": 0.37, "Si": 0.03, "Hf": 0.0, "Zr": 0.0, "Mo": 0.6}, "threshold_shift_V": 0.682, "largest_force_left_eV_per_angstrom": 0.105, "dopants": {"Mo": {"effective_coordination_number": 3.86, "oxygen_bond_angstrom": 1.767, "share_of_its_oxygens_on_Si": 0.25, "share_of_its_oxygens_on_Hf": 0.25}, "Zr": {"effective_coordination_number": 5.32, "oxygen_bond_angstrom": 2.074, "share_of_its_oxygens_on_Si": 0.14, "share_of_its_oxygens_on_Hf": 0.67}}, "Si_O_Si_bridges": 43, "oxygens_on_one_Si": 10, "O_O_bonds": 0}, "structure_from_the_learned_potentials": {"cell_angstrom": [10.5, 10.5, 30.0], "elements": "O O O O O Si Si O Si Si Si O Si Si O O O Si O Si Si O O Si Si Si O O O O O Si O O O O O O O O Si O O O Si O O O O O O O O Si O O O Si Si O Si Si Si O Si O Si O O O O O Hf O O O Hf O Hf O O O O O O O Hf O O O Hf Hf O O O O Hf O O O O O O Hf Hf O Hf O Hf O O Hf O O Hf Hf O O Hf O Hf O Hf O Hf O Hf O O Hf O Hf O O Hf O O O O O O O Hf Hf O O O O O Zr Zr O O O Mo O O O O O O Mo O Mo Zr Mo O Zr O O O O", "tags": "1010110000001111001011010011000100110011101000010101110010110100101101102112222212121122122122212121111111122221112221122112111222121212212112111111111111111111111111111111", "positions_angstrom": [[9.648, 7.451, 10.378], [6.463, 9.793, 5.227], [8.262, 6.069, 12.147], [7.145, 3.904, 5.608], [5.968, 4.77, 12.433], [9.379, 0.787, 9.014], [5.062, 9.721, 6.065], [4.737, 3.018, 6.151], [2.286, 0.317, 6.145], [1.471, 7.931, 7.414], [6.609, 5.971, 8.5], [3.157, 4.156, 7.881], [1.928, 5.396, 11.811], [9.513, 6.009, 11.122], [1.267, 8.14, 8.994], [4.604, 2.9, 13.75], [5.326, 6.929, 8.126], [5.747, 4.28, 6.343], [1.168, 8.771, 11.487], [3.699, 2.698, 7.341], [0.264, 8.622, 10.161], [4.898, 2.913, 11.046], [3.79, 0.089, 5.509], [5.547, 3.201, 12.492], [8.681, 3.822, 6.176], [6.807, 9.943, 8.494], [10.02, 10.02, 9.795], [3.821, 8.572, 11.136], [4.597, 8.189, 5.955], [6.177, 4.528, 7.893], [0.676, 4.201, 8.52], [3.982, 2.023, 10.078], [8.748, 3.639, 7.796], [8.982, 10.395, 5.288], [2.34, 4.095, 12.621], [6.646, 5.977, 10.109], [1.889, 9.407, 6.856], [8.011, 6.479, 7.779], [9.759, 2.204, 9.717], [7.744, 0.672, 9.012], [2.157, 4.093, 9.17], [4.516, 2.015, 8.56], [0.58, 5.972, 17.29], [9.978, 0.842, 7.504], [9.97, 1.032, 5.888], [5.452, 10.163, 7.604], [8.366, 7.775, 5.465], [2.481, 2.679, 9.952], [2.732, 6.909, 7.161], [2.705, 9.003, 13.602], [0.962, 0.732, 5.28], [4.07, 0.719, 19.158], [4.075, 0.501, 10.574], [2.578, 8.307, 12.161], [9.45, 2.54, 5.529], [2.49, 1.681, 7.018], [5.994, 7.32, 12.371], [7.912, 9.303, 5.806], [4.956, 9.691, 10.91], [6.131, 9.301, 9.839], [9.066, 6.73, 6.52], [6.703, 5.997, 11.724], [4.341, 6.862, 6.816], [4.889, 5.607, 5.911], [4.201, 6.788, 15.968], [9.337, 5.275, 5.838], [9.729, 3.692, 9.061], [5.759, 9.908, 12.327], [0.046, 7.358, 6.85], [2.338, 5.288, 10.231], [9.194, 4.79, 10.103], [7.828, 9.237, 7.44], [9.611, 9.457, 23.233], [1.474, 7.628, 19.121], [4.156, 4.121, 19.111], [0.224, 0.707, 22.954], [6.943, 7.707, 24.324], [5.791, 2.457, 24.763], [4.352, 2.455, 23.244], [2.983, 9.449, 24.706], [9.296, 2.519, 21.044], [0.539, 5.958, 24.769], [3.773, 5.456, 15.181], [5.792, 5.96, 24.763], [4.13, 5.885, 21.027], [1.53, 2.447, 20.969], [6.943, 4.208, 24.329], [2.982, 5.952, 24.717], [0.917, 4.874, 14.806], [0.225, 4.205, 22.957], [9.608, 2.457, 23.236], [1.642, 9.042, 15.324], [2.946, 0.706, 22.758], [5.472, 4.205, 22.947], [2.983, 2.448, 24.722], [6.787, 3.87, 18.565], [9.61, 5.957, 23.232], [9.41, 7.724, 19.07], [0.54, 2.454, 24.773], [6.923, 6.06, 20.179], [6.61, 0.719, 19.168], [1.608, 9.558, 20.641], [9.448, 0.668, 19.237], [5.378, 2.388, 19.315], [2.796, 7.717, 20.646], [5.445, 9.454, 17.398], [5.275, 9.592, 19.457], [5.473, 7.703, 22.938], [4.354, 5.953, 23.243], [2.949, 7.693, 22.758], [8.23, 2.461, 24.701], [8.215, 7.703, 20.666], [9.337, 9.433, 21.12], [4.377, 7.733, 19.316], [1.691, 7.702, 24.343], [1.69, 4.202, 24.349], [8.199, 4.207, 22.744], [8.762, 5.262, 16.026], [5.196, 5.849, 19.122], [8.199, 0.711, 22.744], [6.94, 0.708, 24.327], [3.054, 0.052, 16.274], [2.664, 0.791, 20.619], [8.23, 9.458, 24.694], [2.748, 4.177, 20.662], [4.105, 2.451, 21.057], [8.029, 0.664, 20.612], [2.947, 4.195, 22.765], [0.54, 9.455, 24.77], [4.356, 9.454, 23.235], [4.076, 9.518, 21.132], [1.692, 0.703, 24.345], [1.327, 4.196, 19.176], [0.227, 7.708, 22.949], [7.939, 4.214, 20.572], [5.792, 9.457, 24.757], [8.231, 5.961, 24.696], [5.606, 10.398, 14.833], [8.201, 7.705, 22.742], [6.87, 9.191, 20.58], [2.288, 2.675, 15.928], [5.47, 0.707, 22.942], [0.121, 2.512, 19.429], [1.132, 1.264, 16.602], [7.68, 8.543, 14.072], [9.568, 2.948, 13.762], [0.811, 0.315, 14.961], [2.948, 7.746, 16.233], [1.636, 5.961, 20.973], [2.978, 3.824, 14.493], [8.351, 3.642, 17.166], [9.282, 4.268, 19.046], [0.333, 5.66, 11.943], [7.516, 2.582, 15.718], [8.151, 2.059, 14.04], [6.784, 2.574, 20.811], [2.634, 6.708, 12.41], [0.706, 9.616, 17.207], [1.456, 1.081, 18.793], [10.048, 2.495, 17.282], [6.923, 2.335, 12.653], [4.824, 0.267, 16.374], [5.124, 6.313, 17.22], [6.074, 8.634, 13.677], [0.236, 9.424, 19.09], [10.439, 5.966, 15.687], [0.145, 7.606, 15.002], [0.299, 5.991, 19.441], [5.236, 7.659, 14.969], [8.573, 0.435, 14.096], [5.217, 1.826, 17.069], [9.361, 5.919, 21.089]]}, "structure_after_r2SCAN": {"cell_angstrom": [10.5, 10.5, 30.0], "elements": "O O O O O Si Si O Si Si Si O Si Si O O O Si O Si Si O O Si Si Si O O O O O Si O O O O O O O O Si O O O Si O O O O O O O O Si O O O Si Si O Si Si Si O Si O Si O O O O O Hf O O O Hf O Hf O O O O O O O Hf O O O Hf Hf O O O O Hf O O O O O O Hf Hf O Hf O Hf O O Hf O O Hf Hf O O Hf O Hf O Hf O Hf O Hf O O Hf O Hf O O Hf O O O O O O O Hf Hf O O O O O Zr Zr O O O Mo O O O O O O Mo O Mo Zr Mo O Zr O O O O", "tags": "1010110000001111001011010011000100110011101000010101110010110100101101102112222212121122122122212121111111122221112221122112111222121212212112111111111111111111111111111111", "positions_angstrom": [[9.724, 7.441, 10.467], [6.463, 9.793, 5.227], [8.312, 6.018, 12.171], [7.145, 3.904, 5.608], [5.9, 4.891, 12.361], [9.382, 0.78, 9.014], [5.062, 9.721, 6.065], [4.737, 3.018, 6.151], [2.286, 0.317, 6.145], [1.471, 7.931, 7.414], [6.609, 5.971, 8.5], [3.157, 4.156, 7.881], [2.002, 5.411, 11.823], [9.578, 5.975, 11.157], [1.271, 8.139, 8.996], [4.85, 2.937, 13.764], [5.326, 6.929, 8.126], [5.747, 4.28, 6.343], [1.249, 8.845, 11.472], [3.699, 2.698, 7.341], [0.299, 8.635, 10.182], [5.016, 2.847, 11.055], [3.79, 0.089, 5.509], [5.703, 3.277, 12.449], [8.681, 3.822, 6.176], [6.807, 9.943, 8.494], [10.018, 10.007, 9.795], [3.902, 8.549, 11.103], [4.597, 8.189, 5.955], [6.177, 4.528, 7.893], [0.676, 4.201, 8.52], [4.016, 2.038, 10.089], [8.748, 3.639, 7.796], [8.982, 10.395, 5.288], [2.558, 4.162, 12.638], [6.705, 6.034, 10.101], [1.889, 9.407, 6.856], [8.011, 6.479, 7.779], [9.77, 2.198, 9.717], [7.747, 0.676, 9.008], [2.163, 4.11, 9.173], [4.516, 2.015, 8.56], [1.004, 6.184, 17.318], [9.978, 0.842, 7.504], [9.97, 1.032, 5.888], [5.452, 10.163, 7.604], [8.366, 7.775, 5.465], [2.529, 2.725, 9.991], [2.732, 6.909, 7.161], [2.884, 9.083, 13.538], [0.962, 0.732, 5.28], [4.561, 0.938, 19.136], [4.052, 0.499, 10.552], [2.653, 8.348, 12.129], [9.45, 2.54, 5.529], [2.49, 1.681, 7.018], [6.166, 7.446, 12.354], [7.912, 9.303, 5.806], [4.974, 9.721, 10.884], [6.154, 9.302, 9.839], [9.066, 6.73, 6.52], [6.762, 6.065, 11.71], [4.341, 6.862, 6.816], [4.889, 5.607, 5.911], [4.606, 6.972, 15.934], [9.337, 5.275, 5.838], [9.733, 3.686, 9.06], [5.789, 10.028, 12.282], [0.046, 7.358, 6.85], [2.351, 5.315, 10.225], [9.228, 4.789, 10.112], [7.828, 9.237, 7.44], [10.112, 9.676, 23.232], [1.968, 7.84, 19.139], [4.66, 4.342, 19.121], [0.724, 0.927, 22.952], [7.443, 7.926, 24.322], [6.292, 2.676, 24.762], [4.852, 2.675, 23.242], [3.484, 9.668, 24.704], [9.799, 2.74, 21.051], [1.04, 6.177, 24.768], [4.209, 5.649, 15.115], [6.292, 6.18, 24.762], [4.64, 6.112, 21.023], [2.033, 2.668, 20.985], [7.444, 4.427, 24.328], [3.482, 6.171, 24.716], [1.33, 5.104, 14.829], [0.725, 4.425, 22.955], [10.109, 2.677, 23.234], [2.016, 9.225, 15.335], [3.446, 0.925, 22.757], [5.972, 4.425, 22.946], [3.483, 2.667, 24.721], [7.29, 4.031, 18.525], [10.11, 6.177, 23.23], [9.903, 7.935, 19.085], [1.04, 2.674, 24.772], [7.432, 6.272, 20.121], [7.101, 0.935, 19.167], [2.118, 9.772, 20.667], [9.932, 0.888, 19.248], [5.878, 2.605, 19.295], [3.297, 7.935, 20.644], [5.917, 9.69, 17.355], [5.765, 9.818, 19.417], [5.973, 7.923, 22.936], [4.855, 6.173, 23.241], [3.45, 7.913, 22.756], [8.731, 2.68, 24.7], [8.702, 7.905, 20.661], [9.837, 9.642, 21.12], [4.869, 7.956, 19.306], [2.192, 7.922, 24.341], [2.19, 4.422, 24.348], [8.7, 4.426, 22.743], [9.192, 5.406, 16.034], [5.678, 6.077, 19.1], [8.7, 0.931, 22.742], [7.44, 0.927, 24.325], [3.532, 0.252, 16.202], [3.172, 1.01, 20.619], [8.731, 9.677, 24.692], [3.25, 4.396, 20.662], [4.61, 2.661, 21.054], [8.522, 0.872, 20.607], [3.447, 4.414, 22.764], [1.041, 9.674, 24.769], [4.857, 9.673, 23.234], [4.593, 9.746, 21.12], [2.192, 0.923, 24.343], [1.833, 4.41, 19.183], [0.728, 7.927, 22.947], [8.444, 4.422, 20.553], [6.292, 9.676, 24.755], [8.732, 6.18, 24.694], [6.097, 10.609, 14.774], [8.702, 7.924, 22.74], [7.372, 9.39, 20.522], [2.728, 2.907, 15.988], [5.97, 0.927, 22.94], [0.624, 2.733, 19.446], [1.615, 1.451, 16.64], [8.011, 8.798, 13.802], [9.907, 3.261, 13.402], [1.212, 0.529, 15.01], [3.339, 7.916, 16.207], [2.138, 6.173, 20.979], [3.321, 4.018, 14.485], [8.813, 3.734, 17.117], [9.774, 4.456, 19.031], [0.396, 5.594, 11.978], [8.18, 2.655, 15.593], [8.586, 2.283, 13.791], [7.283, 2.792, 20.802], [2.647, 6.76, 12.415], [1.198, 9.815, 17.249], [1.948, 1.272, 18.832], [10.551, 2.683, 17.309], [7.186, 2.616, 12.589], [5.304, 0.488, 16.306], [5.521, 6.498, 17.198], [6.364, 8.815, 13.584], [0.731, 9.629, 19.134], [10.835, 6.17, 15.725], [0.474, 7.826, 15.066], [0.789, 6.198, 19.448], [5.644, 7.883, 14.978], [9.088, 0.693, 13.597], [5.731, 2.035, 17.019], [9.856, 6.127, 21.088]]}, "run_times": ["melt and quench of 2 cells with the learned potential PET-MAD, 64 runs (172 atoms): 2,144 to 6,633 s each on 4 vCPUs (AMD EPYC, Intel Xeon).", "r²SCAN relaxation, 127 runs (172 atoms): 118 to 975 s each on 16 vCPUs (AMD EPYC, Intel Xeon).", "HSE06 single point, 4 runs (172 atoms): 532 to 841 s each on 16 vCPUs (AMD EPYC)."]}